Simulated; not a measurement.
{"formula": "FeRu2Al3", "space_group": "P4/mmm", "property": "optical response and colour of a metal", "method": {"name": "r²SCAN", "program": "dft", "known_error": "In our tests on 21 metals, its reflectance near 633 nm missed the measured one by 4 percentage points in the median, but by 19 to 28 in copper, TiN and AuAl₂, and in an earlier test by 38 in VN."}, "notes": ["The spectrum is that of independent particles, without local fields or spin–orbit coupling. The free electrons' damping isn't calculated, but taken as 0.1 eV. The transitions between bands are smeared by 0.1 eV, and their lifetimes, which would smooth peaks and dips, are left out.", "A reflectance is a flat surface's at normal incidence, and the colour is that of its mirror reflection in daylight. They and ε are means over polarisations. The film is free-standing and has that mean ε, and the sunlight is AM1.5G. The sphere is far smaller than the wavelength, and a value for a range is a mean over photon energy.", "These are the figures of the magnetic order that is given, and can change much with that order. The plasma energy and colour can be far off if the moments are false. Its magnetic order, with its orbitals, has less symmetry than the structure, and so adds to any difference between polarisations. Domains, or warmth, would average that part out.", "The lowest plasmon is taken as the first energy at which ε₁ rises through zero with an ε₂ under 2, or under 5 if that zero is sharp. The strongest peak of energy loss can lie far higher. Over 8 eV ε₁ often grazes zero, so the plasmon can be many eV wide, and another zero could have counted. Its energy hasn't been tested against measurement.", "The remaining notes are on the crystal's structure and ground state.", "r²SCAN puts the magnetic metals Cr, Fe and Co too low in energy beside many of their compounds, so one that has been made can seem unstable, most of all where that element is among its competing phases.", "r²SCAN can give a metal moments that are too large, or that the real one lacks, and can choose the wrong order."], "caution": "The crystal's structure or ground state is in some doubt; see the notes after the results.", "structure": {"cell": {"a": 3.06, "c": 8.461}, "sites": [["Fe", "1a", 0, 0, 0], ["Ru", "2g", 0, 0, 0.3213], ["Al", "1d", 0.5, 0.5, 0.5], ["Al", "2h", 0.5, 0.5, 0.1682]], "relaxed_in": "r²SCAN", "starting_structure": "a calculated one from the Alexandria database"}, "values": {"unscreened_plasma_energy_of_free_electrons_eV": 3.91, "polarisation_of_plasmon_and_onset": "none, as they are those of the mean ε", "lowest_plasmon_eV": 21.59, "interband_onset_eV": null, "reflectance_percent": {"450 nm": 46, "550 nm": 50, "633 nm": 50, "650 nm": 50}, "permittivity_at_633_nm": {"ε1": 1.2, "ε2": 17}, "interband_ε2": {"0.5 eV": 39, "0.75 eV": 33, "1 eV": 32, "1.25 eV": 23, "1.5 eV": 19, "2 eV": 17, "3 eV": 11, "5 eV": 6.0}, "colour_CIELAB": {"L*": 76, "a*": -1, "b*": 4, "C*": 4}, "sunlight_absorbed_by_an_opaque_piece_percent": 45, "daylight_through_a_10_nm_film_percent": 28, "width_of_hyperbolic_range_eV": null, "absorption_of_a_small_sphere_in_water_um2_per_um3": {"400 to 700 nm": 17, "700 to 1350 nm": 6.4}, "mean_interband_ε2_from_800_to_2500_nm": 28}, "ground_state": {"method": "r²SCAN", "program": "dft", "energy_above_hull_meV_per_atom": 62, "magnetic_order": "antiferromagnetic"}, "notes_on_the_results": {"notes": ["The free electrons' plasma energy is 3.91 eV (4.0 across c and 3.8 along c). The mean ε₁ first rises through zero at 1.47 eV, but with an ε₂ of 20 that is too damped to count as a plasmon. The lowest zero that is sharp, or has little loss, is the plasmon at 21.59 eV.", "The mean ε₂ of the transitions between bands is already over 1 at 0.3 eV, the lowest energy that is looked at, so no onset is given. A clear window, in which it stays under 1 just above the plasmon, is looked for only where the plasmon lies under 5 eV.", "At 633 nm, by axis, ε is 2.7 + 16i across c and −1.6 + 21i along c. Depending on the polarisation, it reflects 47% across c and 56% along c, a contrast of 9 points.", "Between 0.5 and 5 eV, a small sphere of it in water absorbs with its most prominent peak at 4.80 eV, where its cross-section for each volume is 56 μm² per μm³ and ε is 0.76 + 5.8i. The sphere's plasmon needs ε₁ near −3.5 and a small ε₂.", "From 1.20 eV to 3.28 eV, ε₁ is negative for one polarisation and positive for another, and that is the widest of several such stretches. But to count as hyperbolic it has to be larger in size than ε₂ in both, and no such range is 0.05 eV wide. Within that stretch it comes nearest at 1.35 eV, where ε is −6.9 + 23i across c and 8.3 + 18i along c.", "The order of its spins splits polarisations that the structure makes alike, so its contrast between polarisations and any hyperbolic range may owe something to that order, and aren't given as values.", "The remaining notes are on the crystal's structure and ground state.", "In its magnetic order, a distortion strains the crystal by up to 0.5%, which is averaged out in the structure that is given."]}, "run_times": {"this_property": ["r²SCAN single point with independent-particle optics (12 atoms, 512 k-points, 138 bands, k·p interpolation between the k-points, spin-polarised): 2.6 min on 16 vCPUs (Intel Xeon)."]}}